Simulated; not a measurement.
{"material": "amorphous Na₃₄Si₃₄Al₃₂ oxide", "nominal_atomic_percent": {"Al": 13.73, "Na": 14.59, "O": 57.08, "Si": 14.59}, "how_its_cells_were_made": "The learned potential PET-MAD-S 1.6 cooled 6 melts of about 99 atoms (starting temperature 3500 to 4300 K) at 78 to 96 K/ps, with its pressure corrected to DFT's, to 45% of their starting temperature, and then to 300 K in a few ps. VASP, in r²SCAN+rVV10 without spin, then relaxed each glass's atoms and volume at 0 K. Springs kept the hot anions from pairing. So fast a quench leaves more disorder than a real glass has, and the composition may really crystallise or unmix.", "cell": "Number 2 of 6. One cell's values scatter about the glass's.", "atoms_in_the_cell": {"Al": 13, "Na": 15, "O": 57, "Si": 15}, "structure": {"method": "A learned potential's quench, last relaxed in r²SCAN+rVV10 by our DFT code.", "cubic_cell_side_angstrom": 10.891, "positions_angstrom": {"Al": [[10.62, 10.66, 9.62], [9.45, 4.8, 10.07], [5.51, 1.44, 5.04], [2.78, 6.87, 10.8], [6.27, 9.85, 6.82], [6.72, 10.44, 1.07], [5.26, 7.71, 1.97], [2.66, 7.37, 6.4], [0.39, 0.97, 6.27], [2.49, 7.45, 3.28], [2.82, 2.61, 5.42], [7.34, 5.63, 7.81], [0.53, 9.23, 7.33]], "Na": [[4.45, 4.47, 6.97], [9.01, 2.44, 8.05], [6.26, 4.96, 10.53], [6.53, 2.74, 2.43], [9.95, 6.61, 5.02], [7.75, 7.68, 10.36], [3.6, 9.7, 0.19], [2.5, 0.99, 8.47], [3.49, 9.93, 5.52], [7.17, 9.42, 3.92], [2.48, 4.05, 2.13], [5.41, 1.92, 8.27], [1.29, 4.7, 7.94], [5.48, 7.09, 5.57], [10.36, 7.72, 1.86]], "O": [[8.41, 8.97, 8.46], [0.78, 10.54, 5.21], [6.8, 2.63, 4.86], [3.52, 7.42, 1.81], [9.05, 4.16, 0.79], [2.97, 4.36, 5.33], [0.42, 4.14, 4.95], [3.36, 7.67, 4.8], [8.81, 4.28, 5.3], [5.13, 8.86, 7.67], [5.7, 10.66, 5.42], [4.08, 7.73, 9.91], [4.84, 1.28, 3.43], [6.52, 6.48, 1.35], [10.17, 10.0, 0.36], [2.47, 2.2, 3.71], [0.22, 0.03, 7.76], [1.04, 8.49, 3.39], [6.55, 4.92, 6.34], [4.25, 0.85, 9.84], [1.76, 5.82, 3.42], [0.58, 3.13, 1.0], [10.64, 3.6, 9.44], [8.7, 6.81, 3.08], [3.26, 5.24, 0.23], [7.45, 8.76, 6.08], [1.33, 6.25, 6.08], [4.7, 4.03, 9.06], [4.35, 2.13, 6.13], [1.68, 2.07, 6.59], [7.12, 9.89, 10.37], [6.06, 1.16, 0.92], [9.95, 1.97, 5.68], [8.07, 4.58, 9.01], [9.04, 0.54, 9.28], [2.6, 10.51, 3.4], [2.28, 3.21, 9.78], [8.17, 10.37, 2.1], [0.21, 8.83, 9.11], [3.93, 6.63, 7.38], [1.26, 7.71, 0.42], [6.09, 7.42, 3.54], [9.77, 3.1, 3.16], [9.96, 6.52, 10.17], [10.11, 8.54, 6.42], [1.62, 6.49, 9.24], [0.79, 1.13, 10.08], [6.21, 6.65, 8.71], [10.77, 10.81, 2.78], [4.42, 3.09, 0.57], [8.59, 6.63, 7.14], [5.51, 9.36, 1.61], [3.34, 0.93, 1.36], [6.89, 0.19, 7.91], [6.85, 4.89, 3.6], [9.39, 1.55, 1.17], [2.16, 8.87, 7.05]], "Si": [[1.01, 10.08, 3.68], [9.98, 3.28, 4.76], [7.2, 6.38, 2.88], [7.84, 10.41, 9.05], [9.9, 3.02, 1.56], [3.32, 1.02, 2.98], [7.2, 4.18, 5.04], [0.82, 2.71, 10.3], [3.67, 3.95, 10.25], [4.8, 7.49, 8.47], [0.46, 7.39, 9.91], [1.66, 5.19, 4.9], [8.66, 8.22, 7.02], [9.64, 10.87, 1.59], [4.57, 1.45, 0.37]]}}, "density": {"method": "The volume that VASP's r²SCAN+rVV10 gave after the learned potential's quench.", "known_error": "It was 4% from the measured density (root mean square) in 45 oxide glasses and dense films.", "g_per_cm3": 2.61}, "thermal_conductivity": {"method": "Calculated by the harmonic theory of Allen and Feldman, in r²SCAN+rVV10 without spin, by our plane-wave PAW DFT code. That relaxed the cell's atoms again at its volume, to 0.003 eV/Å, and found its force constants by perturbation theory, at 500 eV and Γ. They were interpolated to 4×4×4 wavevectors, with the long-ranged forces of the Born charges. A mode's diffusivity sums its couplings to the others by the heat flux, and we gave that sum's delta function a Gaussian's standard deviation of 1.3 meV, which is four spacings of the lower half of the modes. The modes have Bose–Einstein statistics, and the structure is frozen at every temperature. Anharmonicity, the long free paths of sound waves, any electrons' heat and a film's interfaces are left out.", "known_error": "It usually reads low, and it failed its check on films. For about 55 bulk oxide glasses at room temperature, it gave a median 0.8 of the measured value, and 0.65 to 1.1 for eight in ten. About a quarter of those were measured as diffusivities, which we multiplied by our own heat capacities. For 19 oxide and nitride films the median was 0.8 too, but that range was 0.5 to 1.6, and it predicted the changes between one laboratory's films no better than assuming none. In–Zn and In–Ga–Zn oxides read 0.45 to 0.75, and no oxide of Hf or Zr could be checked. Other temperatures are nearly unchecked, and the cold values can be much lower still, as Si₃N₄'s was at 100 K.", "at_300_k_w_per_m_k": 0.928, "along_x_y_and_z_at_300_k_w_per_m_k": [0.912, 0.99, 0.881], "by_temperature_w_per_m_k": {"100 K": 0.473, "150 K": 0.657, "200 K": 0.779, "250 K": 0.865, "300 K": 0.928, "400 K": 1.01, "500 K": 1.06, "600 K": 1.09}}, "dielectric_response": {"method": "Perturbation theory in r²SCAN+rVV10 by our DFT code, on a shifted 2×2×2 mesh, with the ions' part from the harmonic modes at Γ. One soft mode can dominate that part in a cell.", "known_error": "These weren't themselves checked against measurements. In 356 oxide cells both constants were a median 2% above those of a method in VASP, whose static constant erred by about 25% against measured oxides. That one was 1.6 to 1.8 times too high for five of nine films with much La or Zr, and only 0.4 to 0.6 of the four highest measured constants, those of Nb₂O₅, SrTa₂O₆, LaLuO₃ and a bismuth borate.", "electronic_dielectric_constant": 2.37, "static_dielectric_constant": 6.45, "mean_born_charges_e": {"Al": 2.56, "Na": 1.08, "O": -1.66, "Si": 3.01}}, "run_times": ["r²SCAN+rVV10 relaxation, perturbation theory with a field and Allen–Feldman sums in our DFT code (100 atoms): 383 s on 16 vCPUs (AMD EPYC)."]}